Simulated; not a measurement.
{"formula": "CsNbB2O6", "space_group": "Pmn2_1", "property": "point defect", "of": {"defect": "Eu on Nb's site"}, "method": {"name": "r²SCAN supercell at one k-point, searched from several starting structures in PBEsol, corrected for its size, and set against HSE06's band edges", "program": "VASP 6.6.1, with our DFT code for the band edges and the permittivity, and pydefect 0.10.1 for the correction", "known_error": "Levels of a 4f shell weren't checked against measurement, but in r²SCAN Eu's lay 1.1 and 2.9 eV nearer the valence band, in two crystals, than an empirical model of spectra puts them; formation energies were 0.5 eV off for Schottky and Frenkel pairs, nearly all in halides, and a like calculation of neutral oxygen vacancies was 0.8 eV off."}, "notes": ["Charges from +4 to −4 were calculated, in a supercell of 80 atoms whose images lie 11.0 Å apart. There, at one mean-value k-point, away from Γ, VASP relaxed 38 defect structures with PBEsol, and then, with r²SCAN, the best at each charge that the defect held. A relaxation stops, often at its first step in the second functional, once it is predicted to gain under 4 meV more in the first or 8 meV in the second, and that gain is counted. One that runs out of steps may have up to 50 meV left. The size correction (after Kumagai and Oba) uses a static permittivity of 8.4 to 10.6 by axis.", "Each charge's spin was set by Hund's rule. Only the nearest neighbours are listed, so longer bonds may be left out.", "The remaining notes are on the crystal's structure and ground state.", "In a wide-gap oxide of Ti, V, Nb, Ta, Mo or W, the gap in r²SCAN is typically 0 to 15% below the measured edge of absorption, by our tests."], "caution": "Some of these results are doubtful; see the notes after them.", "values": {"stable_charges": null, "transition_levels": null}, "structure": {"cell": {"a": 7.579, "b": 3.996, "c": 9.766}, "sites": [["Cs", "2a", 0, 0.0305, 0], ["Nb", "2a", 0, 0.3859, 0.3897], ["B", "4b", 0.1632, 0.5111, 0.678], ["O", "2a", 0, 0.5346, 0.7439], ["O", "2a", 0, 0.937, 0.3889], ["O", "4b", 0.1765, 0.4408, 0.5429], ["O", "4b", 0.191, 0.4346, 0.2551]], "relaxed_in": "r²SCAN", "starting_structure": "a measured one from the Crystallography Open Database"}, "ground_state": {"method": "r²SCAN", "program": "our DFT code", "energy_above_hull_meV_per_atom": 0, "magnetic_order": "none"}, "notes_on_the_results": {"notes": ["The band edges are HSE06's, by our DFT code, 4.8 eV apart. Aligned by the mean electrostatic potential, HSE06's valence-band top lies 0.74 eV below r²SCAN's, and its conduction-band bottom 0.27 eV above r²SCAN's, whose gap is 3.81 eV with the supercell's settings. Unless it is said below, a deep level stays put while those edges move, so its depth changes by that edge's shift.", "The defect's levels aren't settled, since at a charge of +4 a run didn't finish or didn't settle.", "The study goes on without counting those runs of the defect, so none of the numbers below is settled. That leaves no calculated state at a charge of +4, though one there may be stable. It may lie far lower, so any formation energy below may be far too high, and any charge beyond those that were calculated is a guess. As the Fermi level rises through the gap, the defect's charge goes from +3 to +2, then 0, then −1, then −2. (+3/+2) lies 0.64 eV above the valence-band top and 4.17 eV below the conduction-band bottom. (+2/0) lies 0.86 eV above the valence-band top and 3.96 eV below the conduction-band bottom. It takes more than one electron at once (negative U), and there the charge +1 lies 0.16 eV higher. (0/−1) lies 1.44 eV above the valence-band top and 3.38 eV below the conduction-band bottom. (−1/−2) lies 1.92 eV above the valence-band top and 2.89 eV below the conduction-band bottom.", "At a charge of −2, with six unpaired electrons and 98% of the atoms' spin on one Eu, it has 6 O at 2.22 to 2.38 Å, where Nb had 6 O at 1.79 to 2.20 Å, and 3 O atoms have moved 0.7 to 0.8 Å off their sites. At a charge of −1, with five unpaired electrons and 87% of the atoms' spin on one Eu, it has 6 O at 2.15 to 2.31 Å, where Nb had 6 O at 1.79 to 2.20 Å, and 4 O atoms have moved 0.6 to 0.8 Å off their sites. At a charge of 0, with four unpaired electrons and 76% of the atoms' spin on one Eu, it has 6 O at 2.18 to 2.24 Å, where Nb had 6 O at 1.79 to 2.20 Å, and 2 O atoms have moved 0.7 to 0.8 Å off their sites. At a charge of +2, with six unpaired electrons and 80% of the atoms' spin on one Eu, it has 6 O at 2.18 to 2.40 Å, where Nb had 6 O at 1.79 to 2.20 Å, and 4 O atoms have moved 0.7 to 0.8 Å off their sites, and two O have formed a bond of 1.45 Å. At a charge of +3, with five unpaired electrons and 68% of the atoms' spin on one Eu, it has 6 O at 2.19 to 2.42 Å, where Nb had 6 O at 1.79 to 2.20 Å, and 3 O atoms have moved 0.7 to 0.9 Å off their sites, and two O have formed a bond of 1.44 Å.", "Formation energy, not settled: 1.89 eV with the Fermi level in mid-gap (0.99 eV at the valence-band top and −2.92 eV at the conduction-band bottom), under the conditions of growth that favour the defect most, with chemical potentials, counted from the elements at 0 K, of −6.73 eV for Eu and −7.81 eV for Nb, in equilibrium with O₂ gas at 1000 K and 1 bar, solid Cs₂B₄O₇ (structure by analogy) and solid EuNbO₄ from the Materials Project. Where the energy is below zero, the defect would form until it had moved the Fermi level.", "At a charge of −1 the defect can capture an electron from the conduction-band bottom, which frees 2.89 eV. Its luminescence isn't settled, since its levels aren't, so these numbers are only for information. The atoms then move, by 3.1 amu^½ Å in mass-weighted distance, and give 1.07 eV to phonons, so the emission peaks at 1.83 eV. Of that relaxation, 0.48 eV is the correction for the cell's size, mostly for the ions' polarisation beyond it. The motion and its forces are only those within the cell. By the forces that set off that motion, the phonons' mean energy is 80 meV, and so the Huang–Rhys factor is 13. That makes the band 0.69 eV wide at half its height in the cold, and 0.72 eV at 300 K. The two states' parabolas cross 0.78 eV up, which is the classical barrier to capture without light. Any error in HSE06's gap passes into these energies.", "At a charge of +4 at least one starting structure didn't settle, or rearranged the whole cell, and is left out. Where Eu has a partly filled d or f shell, its levels are less sure, since r²SCAN misplaces such a shell. The spin isn't settled, since with three unpaired electrons the charge of +3 lies only about 0.10 eV higher than with five; and with six unpaired electrons the charge of 0 lies only about 0.06 eV higher than with four. Spin–orbit coupling is left out, though it is strong in the f shell of Eu."]}, "run_times": {"this_property": ["Our DFT code, r²SCAN single point (20 atoms, 36 k-points): 16 s on 4 vCPUs (Intel Xeon).", "Our DFT code, HSE06 single point with band energies (20 atoms, 20 k-points, bands at 4 k-points): 45 s on 16 vCPUs (AMD EPYC).", "Our DFT code, r²SCAN single point with band energies (20 atoms, 72 k-points, bands at 4 k-points): 23 s on 4 vCPUs (AMD EPYC).", "Our DFT code, r²SCAN DFPT Γ-point phonons, permittivity and Born charges with their ground state (20 atoms, 36 k-points, further k-points of its own for the field's response): 57 s on 16 vCPUs (AMD EPYC).", "pydefect, finite-size charge corrections, 44 runs: 2 to 4 s each on 4 vCPUs, summing to 1.7 min.", "Its runs, timed or not, include those on the perfect crystal, and any on an element, but not those behind its hull of competing phases."]}}